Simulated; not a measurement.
{"molecule": "GeMe3(NCO)", "what": "The cross section and rate for the ionisation of (isocyanato)trimethylgermane by electrons, with its polarisability, in the gas", "formula": "C4H9GeNO", "ligands": {"Me": "methyl", "NCO": "isocyanato"}, "about": "Each species is calculated as one molecule in vacuum, in its lowest form found. Molecules are chosen to fill series, and some have never been made.", "series": ["The ions of MMe3(NCO), in the gas", "The ions of Ge(NCO)X3, in the gas", "The ions of GeMe3X, in the gas", "The ions of GeMe₄₋ₙ(NCO)ₙ, in the gas"], "method": {"structure": "The lowest form found of the neutral, a singlet, from starts that the learned potential OrbMol-v2 proposed. It was relaxed in ωB97X-D3(BJ), in PySCF.", "cross_section": "The binary-encounter-Bethe (BEB) model of Kim and Rudd (Phys. Rev. A 50, 3954), a formula with no fitted constant, on the binding and kinetic energies of Hartree–Fock orbitals from PySCF 2.15.1. Those are in def2-TZVP. The level with the largest share (97%) of the orbital that ωB97X-D3(BJ)'s ion lacks is moved to ωB97M-V's vertical ionisation energy, as is any that lies above that, and the others keep Hartree–Fock's energies, which are often too deep. The rates depend strongly on those levels, so they're rougher than the peak. It's the total over all the ions that a collision gives, but leaves out excitation followed by autoionisation. Orbitals of like energies are listed together. Atoms beyond Ne have that basis uncontracted, and SBKJC core potentials, after Huo and Kim (Chem. Phys. Lett. 319, 576). Ionisation from those cores is left out.", "on_G₀W₀'s_levels": "The same sum, on ωB97X-D3(BJ)'s orbitals in that basis, with their binding energies from PySCF's G₀W₀ (density-fitted, by analytic continuation), and with no level moved. Each estimates a band of the photoelectron spectrum, without spin–orbit coupling, though beyond about 20 eV a real band often breaks up into satellites. Levels that DFT puts deeper than 40 eV only keep DFT's energies, and are marked so. A level's make-up is Löwdin's, in the free atoms' orbitals.", "dipole_and_polarisability": "ωB97M-V without its VV10 term, in PySCF, with all electrons in x2c-TZVPPall and diffuse functions. The polarisability is the electronic part alone, from the dipole in small static fields."}, "checks_against_measurements": ["On 13 measured peak cross sections of main-group molecules (etchants, CO2 and halides of Si, Ga, Ge and Sn), BEB on Hartree–Fock's levels is off by a mean of 1.54 Å² (20.6%), and it misses the limits that were set beforehand (20% in values, 50% in their differences, and 85% of those with the right sign). Its mean signed error is -9.8%, and its largest is 3.71 Å². Its differences between related molecules are 38% off, and 10 of the 11 that are clearly not zero have the right sign. On those 13, BEB on G₀W₀'s levels is off by 22.7%, and misses the limits too. On 7 more (alcohols, oxides of nitrogen and C2H2), which are too few to judge, the two are off by 12.5% and 20.6%, or 16.1% and 19.5% with a rough value for SiMe4.", "The rates, and the cross sections away from the peak, aren't checked.", "On 240 measured photoelectron bands up to 20 eV, of 50 small closed-shell molecules with no metal (matched in order), G₀W₀ is off by a mean of 0.24 eV (1.6%) and at most 1.0 eV, which passes the limit of 3% that was set beforehand. On 58 measured first bands of closed shells, many with heavy atoms, G₀W₀ is off by a mean of 0.15 eV (1.3%) and at most 0.5 eV, which passes the limit of 3% that was set beforehand. Radicals' aren't checked.", "On 16 measured polarisabilities (of hydrides, halides, three metallocenes and OsO4), ωB97M-V is off by a mean of 0.31 Å³ (3.6%), which passes the limit of 6% that was set beforehand, as do its trends. It had no case like this one, so this counts as unchecked."], "vertical_ionisation_energy_eV": {"ωB97M-V": 10.04, "PBE0-D3(BJ)": 9.73, "r²SCAN-D4": 9.5, "B2GP-PLYP-D3(BJ)": 10.19, "CCSD(T)": 10.14}, "Hartree–Fock_orbitals_[binding_eV,kinetic_eV,electrons]": [[11.1, 41.9, 2, "moved to the ionisation energy"], [11.2, 40.8, 2], [12.4, 36.4, 4], [15.0, 31.8, 2], [15.2, 26.5, 6], [15.7, 24.9, 4], [16.3, 25.3, 2], [17.0, 45.1, 4], [19.0, 64.7, 2], [20.9, 42.2, 2], [25.5, 32.9, 4], [26.7, 28.5, 2], [33.3, 58.8, 2], [39.0, 74.5, 2], [306.5, 435.9, 8], [423.3, 601.8, 2], [560.0, 794.4, 2]], "BEB_cross_section_Å²": {"12 eV": 0.291, "15 eV": 1.26, "20 eV": 4.5, "30 eV": 9.71, "50 eV": 14.3, "70 eV": 15.4, "100 eV": 15.2, "200 eV": 12.3, "500 eV": 7.27, "1000 eV": 4.42}, "its_peak": {"eV": 78, "Å²": 15.5}, "BEB_rate_coefficient_for_Maxwellian_electrons_m³_per_s": {"kT = 2 eV": {"value": 2.2e-16, "with_the_methods'_highest_and_lowest_ionisation_energies": [2.1e-16, 2.6e-16]}, "kT = 3 eV": {"value": 2.1e-15, "with_the_methods'_highest_and_lowest_ionisation_energies": [2e-15, 2.3e-15]}, "kT = 5 eV": {"value": 1.6e-14, "with_the_methods'_highest_and_lowest_ionisation_energies": [1.6e-14, 1.7e-14]}, "kT = 10 eV": {"value": 9.4e-14, "with_the_methods'_highest_and_lowest_ionisation_energies": [9.4e-14, 9.7e-14]}}, "on_G₀W₀'s_levels": {"G₀W₀_levels_[binding_eV,kinetic_eV,electrons,make-up]": [[10.4, 47.8, 4, "41% N 2p, 27% O 2p"], [11.6, 34.1, 4, "48% C 2p"], [13.9, 34.6, 2, "46% C 2p, 23% H 1s"], [14.3, 27.2, 6, "58% C 2p, 37% H 1s"], [14.8, 25.8, 4, "58% C 2p, 33% H 1s"], [15.2, 27.8, 2, "49% C 2p"], [15.3, 43.1, 4, "40% C 2p, 35% O 2p"], [16.7, 68.2, 2, "63% O 2p, 21% O 2s"], [18.7, 37.5, 2, "37% N 2p"], [22.5, 33.8, 4, "52% C 2s, 38% H 1s"], [23.5, 28.4, 2, "46% C 2s, 30% H 1s"], [28.3, 60.0, 2, "45% N 2s, 27% C 2p"], [33.1, 75.7, 2, "55% O 2s"], [280.3, 435.4, 8, "99% C 1s", "DFT's"], [392.0, 601.2, 2, "100% N 1s", "DFT's"], [523.4, 793.8, 2, "100% O 1s", "DFT's"]], "BEB_cross_section_Å²": {"12 eV": 0.366, "15 eV": 1.68, "20 eV": 5.62, "30 eV": 11.4, "50 eV": 16.2, "70 eV": 17.3, "100 eV": 17.0, "200 eV": 13.5, "500 eV": 7.96, "1000 eV": 4.83}, "its_peak": {"eV": 76, "Å²": 17.4}, "BEB_rate_coefficient_for_Maxwellian_electrons_m³_per_s": {"kT = 2 eV": 2.7e-16, "kT = 3 eV": 2.6e-15, "kT = 5 eV": 2e-14, "kT = 10 eV": 1.1e-13}, "agreement": "Its first level, at 10.35 eV, is 3% above ωB97M-V's vertical ionisation energy. Its peak is 12% above that on Hartree–Fock's levels, and its rate at kT = 3 eV is 26% above theirs."}, "in_ωB97M-V": {"dipole_moment_D": 4.06, "mean_polarisability_Å³": 13.2}, "atoms_in_ωB97X-D3(BJ)_Å": "Ge 0.000 0.000 0.000; C 0.916 -0.331 -1.679; H 1.689 0.433 -1.849; H 0.203 -0.301 -2.517; H 1.397 -1.320 -1.666; C -1.283 -1.390 0.434; H -0.795 -2.376 0.438; H -1.719 -1.210 1.427; H -2.096 -1.405 -0.308; C -0.763 1.778 0.098; H 0.015 2.536 -0.076; H -1.202 1.949 1.092; H -1.551 1.902 -0.660; O 3.048 -1.207 2.425; C 2.175 -0.654 1.862; N 1.296 -0.046 1.328", "run_times": ["ωB97X-D3(BJ) relaxations of a neutral species, with its vibrations, and its single points in four functionals and with spin–orbit coupling, and its ions at that structure, its Hartree–Fock orbitals and its dipole in small fields, in PySCF (16 atoms): 393 s on 8 vCPUs (AMD EPYC).", "ωB97X-D3(BJ) single points of a neutral and its cation, with the neutral's Hartree–Fock orbitals and G0W0 levels, in PySCF (16 atoms): 66 s on 8 vCPUs (AMD EPYC)."]}